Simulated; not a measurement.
{"formula": "C4H8ClN", "space_group": "P2_1/c", "property": "spin–orbit splittings at the band edges", "method": {"name": "r²SCAN with spin–orbit coupling", "program": "dft", "known_error": "In our tests on 11 semiconductors with no atom heavier than tellurium, r²SCAN's split-off energies were typically 5% under the measured ones (in Carrier and Wei, arXiv:cond-mat/0403409), while its gaps are usually too narrow, and its spin splittings have had only one test against measurement (Sakano et al., arXiv:1205.3005)."}, "notes": ["The bands, and so the gap, were made self-consistent with spin–orbit coupling, with no atom moved.", "The crystal has an inversion, which with time reversal keeps every level twofold, so no band's spins are split.", "Coordinates of k are in the reciprocal axes of the conventional cell.", "The remaining notes are on the crystal's structure and ground state.", "In a crystal of molecules, the gap in r²SCAN+rVV10 was typically 35 to 45% narrower than by G₀W₀ in our tests."], "structure": {"cell": {"a": 10.344, "b": 5.559, "c": 11.824, "beta": 123.28}, "sites": [["C", "4e", 0.0587, 0.1374, 0.1596], ["C", "4e", 0.102, 0.6212, 0.3831], ["C", "4e", 0.1901, 0.1622, 0.191], ["C", "4e", 0.196, 0.6763, 0.982], ["H", "4e", 0.1122, 0.6304, 0.2956], ["H", "4e", 0.1506, 0.0524, 0.9322], ["H", "4e", 0.1555, 0.5014, 0.9332], ["H", "4e", 0.1889, 0.6826, 0.0705], ["H", "4e", 0.305, 0.1824, 0.2141], ["H", "4e", 0.3777, 0.7147, 0.9509], ["H", "4e", 0.4103, 0.6479, 0.5883], ["H", "4e", 0.4213, 0.5489, 0.0865], ["N", "4e", 0.3608, 0.6993, 0.0296], ["Cl", "4e", 0.4826, 0.7029, 0.3441]], "relaxed_in": "r²SCAN+rVV10", "starting_structure": "a measured one from the Crystallography Open Database"}, "values": {"r²SCAN_gap_without_the_coupling_eV": 5.87, "r²SCAN_gap_with_the_coupling_eV": 5.85, "valence_top_at": "zone-boundary point k = (0.5, 0, 0)", "conduction_bottom_at": "near k = (0.48, 0.35, −0.29)", "valence_spin_splitting_meV": 0, "valence_spin_splitting_coefficient_α_eV_Å": 0, "conduction_spin_splitting_meV": 0, "conduction_spin_splitting_coefficient_α_eV_Å": 0}, "ground_state": {"method": "r²SCAN+rVV10", "program": "dft", "energy_above_hull_meV_per_atom": 250, "magnetic_order": "none"}, "notes_on_the_results": {"notes": ["Without the coupling, neither edge is a threefold level that lies clear of the other bands, so no split-off energy is given.", "The remaining notes are on the crystal's structure and ground state.", "Its volume ends 7% smaller than in the measured structure from which it began. The calculation leaves out thermal and zero-point expansion."]}, "run_times": {"this_property": ["r²SCAN single point, 2 runs (56 atoms): 7 s (16 k-points) and 13 s (80 k-points) on 16 vCPUs (AMD EPYC).", "r²SCAN single point with band energies, 3 runs (56 atoms, 16 k-points): from 12 s (bands at 29 k-points) to 15 s (bands at 56 k-points) on 16 vCPUs (AMD EPYC), summing to 40 s.", "r²SCAN+SOC single point with band energies (56 atoms, 16 k-points, with a search for the band edges over many further k-points): 33 s on 16 vCPUs (AMD EPYC).", "Together these used 25 vCPU-minutes."]}}